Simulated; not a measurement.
{"formula": "Yb3Sn5", "space_group": "Cmcm", "property": "plasma frequency and Fermi velocity", "method": {"name": "r²SCAN", "program": "The DFT code and BoltzTraP2 26.3.1", "known_error": "In our tests on 28 metals, its plasma frequencies missed the measured ones by 13% in the median and were mostly too high, most of all in the magnets Fe and FeSn, at 1.7 and 2.6 times the measured."}, "notes": ["BoltzTraP2 interpolated the bands from 4291 irreducible k-points. The sums over the Fermi surface are at 300 K, without spin–orbit coupling. The plasma frequency is Drude's, unscreened. All electrons are taken to have one mean free path λ, which isn't calculated. Correlations that make electrons heavier are left out.", "The remaining notes are on the crystal's structure and ground state.", "r²SCAN binds trivalent Yb too weakly, by about 0.6 eV for each Yb atom beyond its usual error, and divalent YbCl₂ by 0.4, in our tests against measurement. It also puts Yb's filled 4f levels too high, which narrows the gap of a compound of divalent Yb or closes it."], "caution": "The crystal's structure or ground state is in some doubt; see the notes after the results.", "values": {"plasma_frequency_eV": 2.6, "rms_fermi_velocity_1e5_m_per_s": 3.45, "resistivity_times_mean_free_path_1e-16_ohm_m2": 27.2, "lowest_plasma_frequency_eV": 2.3, "highest_plasma_frequency_eV": 2.85, "resistivity_times_mean_free_path_along_best_axis_1e-16_ohm_m2": 24.3, "resistivity_times_mean_free_path_along_worst_axis_1e-16_ohm_m2": 35.2}, "structure": {"cell": {"a": 10.136, "b": 8.131, "c": 10.258}, "sites": [["Yb", "4c", 0, 0.1258, 0.25], ["Yb", "8e", 0.2939, 0, 0], ["Sn", "4c", 0, 0.5171, 0.25], ["Sn", "8f", 0, 0.1936, 0.5443], ["Sn", "8g", 0.2144, 0.7807, 0.25]], "relaxed_in": "r²SCAN", "starting_structure": "a measured one from the Crystallography Open Database"}, "ground_state": {"method": "r²SCAN", "program": "dft", "energy_above_hull_meV_per_atom": 0, "magnetic_order": "none"}, "notes_on_the_results": {"notes": ["The plasma frequency is 2.85 eV along c, 2.61 along b and 2.30 along a, with a root mean square of 2.60. On their own k-mesh, these sums have 0.57 states per eV and atom at the Fermi level.", "The resistivity times λ is 24.3 × 10⁻¹⁶ Ω m² along c, 24.6 along b and 35.2 along a, with a harmonic mean of 27.2.", "The remaining notes are on the crystal's structure and ground state.", "Learned potentials relaxed some other structures of this formula and put them higher, and DFT didn't calculate them, so one may still be lower.", "Spin–orbit coupling takes the ground state's density of states at the Fermi level from 0.54 to 1.09 per eV per atom. So large a change may come from a sharp peak, and is then unreliable."]}, "run_times": {"this_property": ["r²SCAN single point with band energies, 19 runs (16 atoms, 108 k-points): from 17 s (bands at 42 k-points) to 81 s (bands at 320 k-points) on 16 vCPUs (AMD EPYC), summing to 19 min.", "BoltzTraP2, band interpolation and Boltzmann transport, 5 runs (16 atoms): from 6 s (45 bands, 42 irreducible k-points) to 24 s (45 bands, 1,565 irreducible k-points) on 4 vCPUs (Intel Xeon), summing to 57 s.", "BoltzTraP2, band interpolation and Boltzmann transport (16 atoms, 45 bands, 4,291 irreducible k-points): 2.9 min on 32 vCPUs (AMD EPYC).", "Together these used 6.7 vCPU-hours."]}}